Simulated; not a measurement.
{"series": "H_i in monolayer WSe₂", "what_changes": "the biaxial strain", "about": "These values are gathered from the members' own records, and the series may have further members that aren't given here. A pair of members is compared in the methods that have both. The methods disagree on it if two put it in opposite orders, each by more than any stated margin, and it's otherwise too close to tell if one is within that margin. Signs are counted likewise. A percentage is null where the mean size is within the margin. Agreement between methods doesn't show that they're right.", "quantities": [{"quantity": "the neutral defect's formation energy, with every element from its own phase, in eV", "methods_and_checks": ["Plane-wave DFT in our DFT code, of single defects or pairs in free-standing monolayers, in cells of 72 to 252 sites at Γ, with no spin–orbit coupling. Each charge's lowest shape and spin was searched for, and charged cells are corrected to a lone defect. HSE06, r²SCAN+rVV10 and rev-vdW-DF2 are relaxed on their own lattices. The screened hybrid, whose exact exchange follows the sheet's screening, is a single point on HSE06's structure. X_Y is X on a site of Y, v a vacancy, ad an adatom and i an interstitial. The levels missed their lab check, by about 15% of the gap against 12 that were measured on substrates, and ordered those no better than chance. HSE06's type of doping was right in 24 of 26 cases. No formation energy was checked against a measurement."], "members": [{"member": "-2%", "HSE06": 1.56, "r²SCAN+rVV10": 1.46, "rev-vdW-DF2": 1.38}, {"member": "0%", "HSE06": 1.45, "r²SCAN+rVV10": 1.38, "rev-vdW-DF2": 1.37}, {"member": "+2%", "note": "In rev-vdW-DF2 a carrier spreads over the cell, unlike in HSE06.", "HSE06": 1.3, "r²SCAN+rVV10": 1.25, "rev-vdW-DF2": 1.23}, {"member": "+4%", "note": "The defect overlaps its images, so this value depends on the cell's size. In r²SCAN+rVV10 it moves by +0.25 eV from Γ to the zone's boundary. In r²SCAN+rVV10, rev-vdW-DF2 and r²SCAN+rVV10 in VASP a carrier spreads over the cell, unlike in HSE06. At the charge 0, r²SCAN+rVV10 has another shape or spin than HSE06, and rev-vdW-DF2 starts from that.", "HSE06": 1.13, "r²SCAN+rVV10": 1.04, "rev-vdW-DF2": 1.02}], "agreement": {"margin": 0.1, "all methods": {"on_each_member's_sign": {"agree": 4, "disagree": 0}, "on_each_pair's_order": {"agree": 5, "disagree": 0, "too_close_to_tell": 1}}, "r²SCAN+rVV10 against HSE06": {"on_each_member's_sign": {"agree": 4, "disagree": 0}, "on_each_pair's_order": {"agree": 5, "disagree": 0, "too_close_to_tell": 1}, "mean_difference": -0.0775, "mean_absolute_difference_as_percent_of_the_mean_size": 5.7, "mean_absolute_difference_in_changes_between_members_as_percent_of_their_mean_size": 11.8}, "rev-vdW-DF2 against HSE06": {"on_each_member's_sign": {"agree": 4, "disagree": 0}, "on_each_pair's_order": {"agree": 5, "disagree": 0, "too_close_to_tell": 1}, "mean_difference": -0.11, "mean_absolute_difference_as_percent_of_the_mean_size": 8.1, "mean_absolute_difference_in_changes_between_members_as_percent_of_their_mean_size": 25.0}}}, {"quantity": "the (+1/0) level, in eV above the middle of each method's own gap", "methods_and_checks": ["Plane-wave DFT in our DFT code, of single defects or pairs in free-standing monolayers, in cells of 72 to 252 sites at Γ, with no spin–orbit coupling. Each charge's lowest shape and spin was searched for, and charged cells are corrected to a lone defect. HSE06, r²SCAN+rVV10 and rev-vdW-DF2 are relaxed on their own lattices. The screened hybrid, whose exact exchange follows the sheet's screening, is a single point on HSE06's structure. X_Y is X on a site of Y, v a vacancy, ad an adatom and i an interstitial. The levels missed their lab check, by about 15% of the gap against 12 that were measured on substrates, and ordered those no better than chance. HSE06's type of doping was right in 24 of 26 cases. No formation energy was checked against a measurement."], "members": [{"member": "-2%", "note": "HSE06's gap is 2.15 eV.", "HSE06": 0.29, "screened hybrid": 0.29, "r²SCAN+rVV10": 0.26, "rev-vdW-DF2": 0.23}, {"member": "0%", "note": "HSE06's gap is 2.08 eV.", "HSE06": 0.23, "screened hybrid": 0.26, "r²SCAN+rVV10": 0.25, "rev-vdW-DF2": 0.23}, {"member": "+2%", "note": "HSE06's gap is 1.79 eV. In rev-vdW-DF2 a carrier spreads over the cell, unlike in HSE06.", "HSE06": 0.26, "screened hybrid": 0.29, "r²SCAN+rVV10": 0.28, "rev-vdW-DF2": 0.25}, {"member": "+4%", "note": "HSE06's gap is 1.49 eV. The defect overlaps its images, so this value depends on the cell's size. In r²SCAN+rVV10 it moves by +0.24 eV from Γ to the zone's boundary. In r²SCAN+rVV10, rev-vdW-DF2, r²SCAN+rVV10 with spin–orbit coupling and r²SCAN+rVV10 in VASP a carrier spreads over the cell, unlike in HSE06. At the charge 0, r²SCAN+rVV10 has another shape or spin than HSE06, and rev-vdW-DF2 starts from that.", "HSE06": 0.22, "screened hybrid": 0.25, "r²SCAN+rVV10": 0.14, "rev-vdW-DF2": 0.15}], "agreement": {"margin": 0.1, "all methods": {"on_each_member's_sign": {"agree": 4, "disagree": 0}, "on_each_pair's_order": {"agree": 0, "disagree": 0, "too_close_to_tell": 6}}, "screened hybrid against HSE06": {"on_each_member's_sign": {"agree": 4, "disagree": 0}, "on_each_pair's_order": {"agree": 0, "disagree": 0, "too_close_to_tell": 6}, "mean_difference": 0.0225, "mean_absolute_difference_as_percent_of_the_mean_size": 9.0, "mean_absolute_difference_in_changes_between_members_as_percent_of_their_mean_size": null}, "r²SCAN+rVV10 against HSE06": {"on_each_member's_sign": {"agree": 4, "disagree": 0}, "on_each_pair's_order": {"agree": 0, "disagree": 0, "too_close_to_tell": 6}, "mean_difference": -0.0175, "mean_absolute_difference_as_percent_of_the_mean_size": 15.0, "mean_absolute_difference_in_changes_between_members_as_percent_of_their_mean_size": null}, "rev-vdW-DF2 against HSE06": {"on_each_member's_sign": {"agree": 4, "disagree": 0}, "on_each_pair's_order": {"agree": 0, "disagree": 0, "too_close_to_tell": 6}, "mean_difference": -0.035, "mean_absolute_difference_as_percent_of_the_mean_size": 14.0, "mean_absolute_difference_in_changes_between_members_as_percent_of_their_mean_size": null}}}, {"quantity": "the (0/-1) level, in eV above the middle of each method's own gap", "methods_and_checks": ["Plane-wave DFT in our DFT code, of single defects or pairs in free-standing monolayers, in cells of 72 to 252 sites at Γ, with no spin–orbit coupling. Each charge's lowest shape and spin was searched for, and charged cells are corrected to a lone defect. HSE06, r²SCAN+rVV10 and rev-vdW-DF2 are relaxed on their own lattices. The screened hybrid, whose exact exchange follows the sheet's screening, is a single point on HSE06's structure. X_Y is X on a site of Y, v a vacancy, ad an adatom and i an interstitial. The levels missed their lab check, by about 15% of the gap against 12 that were measured on substrates, and ordered those no better than chance. HSE06's type of doping was right in 24 of 26 cases. No formation energy was checked against a measurement."], "members": [{"member": "-2%", "note": "HSE06's gap is 2.15 eV.", "HSE06": 1.11, "screened hybrid": 1.07, "r²SCAN+rVV10": 1.0, "rev-vdW-DF2": 0.89}, {"member": "0%", "note": "HSE06's gap is 2.08 eV.", "HSE06": 1.14, "screened hybrid": 1.14, "r²SCAN+rVV10": 1.06, "rev-vdW-DF2": 1.0}, {"member": "+2%", "note": "HSE06's gap is 1.79 eV. The defect overlaps its images, so this value depends on the cell's size. In r²SCAN+rVV10 it moves by +0.13 eV from Γ to the zone's boundary. In rev-vdW-DF2 a carrier spreads over the cell, unlike in HSE06. At the charge -1 the carrier is lower when spread over the cell in HSE06 and r²SCAN+rVV10, where a higher state that holds it is counted.", "HSE06": 1.14, "screened hybrid": 1.14, "r²SCAN+rVV10": 1.1, "rev-vdW-DF2": 1.02}, {"member": "+4%", "note": "No such level was found in or near the gap."}], "agreement": {"margin": 0.1, "all methods": {"on_each_member's_sign": {"agree": 3, "disagree": 0}, "on_each_pair's_order": {"agree": 0, "disagree": 0, "too_close_to_tell": 3}}, "screened hybrid against HSE06": {"on_each_member's_sign": {"agree": 3, "disagree": 0}, "on_each_pair's_order": {"agree": 0, "disagree": 0, "too_close_to_tell": 3}, "mean_difference": -0.0133, "mean_absolute_difference_as_percent_of_the_mean_size": 1.2, "mean_absolute_difference_in_changes_between_members_as_percent_of_their_mean_size": null}, "r²SCAN+rVV10 against HSE06": {"on_each_member's_sign": {"agree": 3, "disagree": 0}, "on_each_pair's_order": {"agree": 0, "disagree": 0, "too_close_to_tell": 3}, "mean_difference": -0.0767, "mean_absolute_difference_as_percent_of_the_mean_size": 6.8, "mean_absolute_difference_in_changes_between_members_as_percent_of_their_mean_size": null}, "rev-vdW-DF2 against HSE06": {"on_each_member's_sign": {"agree": 3, "disagree": 0}, "on_each_pair's_order": {"agree": 0, "disagree": 0, "too_close_to_tell": 3}, "mean_difference": -0.16, "mean_absolute_difference_as_percent_of_the_mean_size": 14.2, "mean_absolute_difference_in_changes_between_members_as_percent_of_their_mean_size": null}}}]}